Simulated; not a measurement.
{"formula": "SrHCl", "space_group": "P4/nmm", "property": "Raman spectrum", "method": {"name": "harmonic modes at Γ, from force constants, Born charges and Raman tensors by perturbation theory in r²SCAN, with Placzek's formula for a powder's areas at 532 nm and 300 K, off resonance", "program": "The DFT code, with our own scripts for the modes, their symmetries and their areas", "known_error": "In our tests on 40 insulators, half of 110 measured Raman lines were met within 1.4%, and nine in ten within 7%; the line of largest area was the one that is measured strongest in 8 of 10 crystals (whose spectra we took from memory), and no efficiency was set against a measured one."}, "notes": ["Strongest means of largest area. Widths aren't calculated, and a narrow line may stand taller.", "Only a few kinds of bond are examined in naming a mode's motion, so it may also stretch others.", "The remaining notes are on the crystal's structure and ground state.", "The gap in r²SCAN is typically 20 to 30% too narrow, by our tests."], "caution": "Some of these results are doubtful; see the notes after them.", "structure": {"origin_choice": 2, "cell": {"a": 4.103, "c": 6.979}, "sites": [["Sr", "2c", 0.25, 0.25, 0.202], ["H", "2a", 0.75, 0.25, 0], ["Cl", "2c", 0.25, 0.25, 0.6489]], "relaxed_in": "r²SCAN", "starting_structure": "a measured one from the Crystallography Open Database"}, "values": {"lines_allowed_by_symmetry": 6, "strongest_line_cm-1": 912, "strongest_line_percent_of_area": 36, "strongest_line_efficiency_1e-9_per_cm_per_sr": 44, "total_efficiency_1e-9_per_cm_per_sr": 130, "lines": [{"frequency_cm-1": 101, "symmetry": "Eg", "area_percent_of_strongest": 1, "kinetic_energy_and_motion": "Sr 87%"}, {"frequency_cm-1": 137, "symmetry": "A1g", "area_percent_of_strongest": 74, "kinetic_energy_and_motion": "Sr 81%, Cl 19%"}, {"frequency_cm-1": 169, "symmetry": "Eg", "area_percent_of_strongest": 17, "kinetic_energy_and_motion": "Cl 87%"}, {"frequency_cm-1": 188, "symmetry": "A1g", "area_percent_of_strongest": 24, "kinetic_energy_and_motion": "Cl 81%, Sr 19%"}, {"frequency_cm-1": 863, "symmetry": "B1g", "area_percent_of_strongest": 66, "kinetic_energy_and_motion": "H 100%; stretches Sr–H"}, {"frequency_cm-1": 912, "symmetry": "Eg", "area_percent_of_strongest": 100, "kinetic_energy_and_motion": "H 100%; stretches Sr–H"}], "optical_modes_by_where_symmetry_allows_them": {"Raman": "2A1g + B1g + 3Eg", "infrared": "2A2u + 2Eu"}, "mean_electronic_permittivity": 3.33}, "ground_state": {"method": "r²SCAN", "program": "dft", "energy_above_hull_meV_per_atom": 0, "magnetic_order": "none"}, "notes_on_the_results": {"notes": ["The line at 137 cm⁻¹ is 74% as strong as the strongest, so the calculation's error could make them change places.", "A separate calculation of its harmonic spectrum, by frozen waves, found no imaginary mode at its own wavevectors."]}, "run_times": {"this_property": ["r²SCAN DFPT Γ-point phonons, permittivity and Born charges with their ground state (6 atoms, 72 k-points, further k-points of its own for the field's response): 29 s on 4 vCPUs (Intel Xeon).", "r²SCAN DFPT Raman tensors and χ⁽²⁾ with their ground state (6 atoms, 48 k-points, 144-point k-mesh for the density and further k-points of its own for the field's response): 25 s on 16 vCPUs (Intel Xeon).", "Together these used 8.6 vCPU-minutes."]}}